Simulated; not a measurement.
{"material": "amorphous Zr₆₀Hf₂₅Al₁₅ oxide", "family": "amorphous high-κ oxides", "design": {"base": "Zr", "second": "Al", "second_percent": 15, "third": "Hf", "third_percent": 25, "fourth": null, "fourth_percent": 0, "nitrogen": 0}, "nominal_atomic_percent": {"Al": 5.13, "Hf": 8.55, "O": 65.81, "Zr": 20.51}, "method": "One cell of this glass, which learned potentials quenched from the melt and DFT then relaxed. One cell's values scatter about the glass's. Springs kept the hot anions from pairing. So fast a quench leaves more disorder than a real glass has, and the composition may really crystallise or unmix. VASP then calculated the cells in r²SCAN+rVV10 at one k-point, without spin. A cell counts as relaxed if no force is over 0.15 eV/Å. A learned potential proposes how the ions follow a strain or a field, and directions in which it slides are pinned. That can leave one cell's modulus a fifth too high. The moduli are Voigt's averages, an upper bound. Neighbours are counted within 1.32 times the cation's usual distance to its three nearest anions, and their means are over the cations. The mean bond length averages each kind of bond's median. The formation energy is from the elements' crystals and molecules, whose runs had their own cutoff and k-meshes, with no correction. The electrons' responses are plain r²SCAN's. The spectrum is of independent electrons on a finer mesh, with the empty bands raised by HSE06's shift. Tauc's line is fitted where α is 30,000 to 200,000 per cm, and no gap is given where it ends well below the cells' lowest transitions. The index is at 633 nm, from ε∞ in a finite field, with that spectrum's dispersion.", "check_against_measurements": {"summary": "Against measurements on dense films and bulk glasses of oxides and oxynitrides, this method's mean error, and its root-mean-square error in a change, were: density 1% low and 5% (45 cases); Young's modulus 18% low and 21% (29 cases); index 1% high and 3% (34 cases); dielectric constant κ 3% low and 37% (76 cases); Tauc gap 13% low and 23% (31 cases, and 1 with no value). Over amorphous materials of all sorts, they were 1% high and 2% for 50 bond lengths, and 1% high and 13% for 53 coordination numbers. No formation energy or thermal conductivity was compared.", "properties": {"density": {"bar": "met", "least_change_taken_as_resolved": "12%"}, "Young's modulus": {"bar": "missed, with an error in a change of 21% (23% among films), against a bar of 11% and 64% for predicting no change", "least_change_taken_as_resolved": "26%"}, "refractive index": {"bar": "missed, with an error in a change of 4.1% among films, against a bar of 3.5% and 19% for predicting no change", "least_change_taken_as_resolved": "7%"}, "dielectric constant κ": {"bar": "missed, with an error in a change of 37% (45% among films), against a bar of 15% and 90% for predicting no change", "least_change_taken_as_resolved": "57%"}, "Tauc gap": {"bar": "missed, with an error in a change of 23%, against a bar of 9% and 39% for predicting no change", "least_change_taken_as_resolved": "26%"}, "mean bond length": {"bar": "missed, with an error in a change of 2.7% among films, against a bar of 2% and 22% for predicting no change", "least_change_taken_as_resolved": "4%"}, "mean coordination number": {"bar": "missed, with an error in a change of 13% (15% among films), against a bar of 10% and 69% for predicting no change", "least_change_taken_as_resolved": "17%"}}}, "known_limit": "In the comparison with measurements, five of nine films with much La or Zr had a calculated κ of 1.6 to 1.8 times the measured one, though two of LaLuO₃ had a third too little. So a rise in κ that comes from adding either may not be real.", "atoms_in_the_cell": {"Al": 6, "Hf": 8, "O": 65, "Zr": 20}, "density_g_per_cm3": 6.184, "youngs_modulus_gpa": 155.748, "mean_coordination": 6.265, "mean_bond_length_angstrom": 2.087, "formation_energy_ev_per_atom": -3.626, "static_dielectric_constant": 19.226, "refractive_index": 2.093, "tauc_gap_ev": 5.398, "bulk_modulus_gpa": 144.062, "shear_modulus_gpa": 59.004, "electronic_dielectric_constant": 4.248, "hse06_gap_between_levels_at_gamma_ev": 5.235, "failures": [], "structure_from_the_learned_potential": {"cubic_cell_side_angstrom": 10.633, "positions_angstrom": {"Al": [[0.373, 0.295, 0.146], [8.341, 0.968, 2.328], [3.129, 9.108, 1.454], [0.634, 6.906, 1.587], [2.496, 2.691, 6.244], [6.85, 4.264, 8.859]], "Hf": [[2.381, 1.498, 2.081], [10.244, 3.585, 1.584], [1.632, 4.695, 4.113], [1.476, 2.798, 9.353], [7.771, 6.722, 4.432], [7.405, 1.31, 10.152], [1.881, 8.627, 9.423], [10.017, 5.547, 9.467]], "O": [[9.002, 8.765, 6.995], [0.892, 4.376, 10.556], [8.252, 5.19, 8.329], [5.953, 0.363, 5.838], [0.83, 6.83, 10.42], [3.588, 0.028, 2.755], [0.012, 9.347, 9.875], [0.196, 6.254, 7.741], [0.377, 1.036, 9.109], [8.887, 7.355, 9.427], [7.44, 10.338, 1.233], [8.456, 3.234, 5.794], [5.716, 2.811, 5.227], [6.283, 9.892, 3.671], [9.259, 2.627, 3.215], [2.728, 4.246, 8.659], [3.688, 9.207, 5.871], [10.493, 3.724, 8.355], [8.609, 2.144, 0.898], [3.106, 1.297, 5.292], [3.983, 2.559, 2.747], [4.207, 8.237, 2.623], [2.098, 10.343, 0.467], [8.436, 5.208, 3.182], [8.345, 0.635, 6.731], [8.418, 10.387, 9.387], [3.145, 2.154, 0.092], [9.896, 10.402, 1.468], [4.698, 9.81, 0.517], [6.776, 8.017, 5.759], [3.643, 4.994, 0.801], [0.364, 5.709, 5.225], [9.727, 7.798, 1.769], [6.193, 8.606, 8.293], [0.385, 0.508, 6.183], [4.131, 6.73, 5.735], [9.013, 0.151, 3.927], [3.064, 7.823, 0.169], [3.161, 4.133, 5.55], [9.218, 8.249, 4.455], [7.725, 2.671, 8.772], [5.653, 1.804, 0.338], [3.293, 9.86, 8.483], [6.174, 4.355, 2.398], [0.787, 3.165, 5.711], [1.196, 2.927, 3.113], [6.812, 1.712, 3.136], [1.218, 8.489, 4.828], [8.778, 6.287, 6.186], [0.544, 5.325, 2.374], [6.666, 7.171, 2.861], [9.039, 4.962, 0.578], [5.756, 6.167, 7.67], [0.69, 1.985, 0.784], [5.792, 0.893, 8.587], [2.867, 6.025, 3.552], [1.581, 8.285, 2.298], [0.967, 9.038, 7.484], [2.974, 7.157, 8.387], [2.545, 1.763, 7.75], [5.673, 3.634, 7.684], [7.067, 7.715, 0.554], [1.001, 0.4, 3.354], [6.305, 4.685, 10.477], [6.536, 5.217, 5.009]], "Zr": [[4.265, 0.599, 9.841], [5.014, 1.007, 4.049], [10.573, 7.585, 6.202], [3.15, 7.814, 4.26], [7.581, 7.257, 7.789], [7.601, 9.838, 5.365], [6.677, 1.918, 6.979], [6.01, 8.914, 1.912], [8.772, 8.875, 0.198], [2.65, 5.724, 9.962], [4.564, 7.97, 7.372], [10.524, 9.244, 3.185], [9.885, 10.43, 7.883], [7.351, 3.525, 3.976], [2.362, 10.5, 6.654], [7.31, 5.762, 1.384], [9.853, 4.491, 6.612], [4.992, 4.869, 6.168], [10.567, 1.636, 4.508], [4.871, 3.515, 1.129]]}}, "structure_relaxed_by_dft": {"cubic_cell_side_angstrom": 10.615, "positions_angstrom": {"Al": [[0.374, 0.286, 0.142], [8.326, 0.978, 2.324], [3.128, 9.088, 1.443], [0.635, 6.9, 1.587], [2.49, 2.696, 6.243], [6.843, 4.256, 8.849]], "Hf": [[2.368, 1.482, 2.082], [10.23, 3.578, 1.577], [1.631, 4.691, 4.103], [1.474, 2.791, 9.34], [7.763, 6.705, 4.431], [7.389, 1.306, 10.138], [1.879, 8.611, 9.401], [9.998, 5.537, 9.459]], "O": [[8.993, 8.744, 7.0], [0.895, 4.367, 10.544], [8.245, 5.175, 8.311], [5.929, 0.365, 5.838], [0.831, 6.822, 10.407], [3.561, 10.607, 2.76], [0.01, 9.32, 9.865], [0.206, 6.234, 7.738], [0.397, 1.018, 9.086], [8.875, 7.334, 9.424], [7.425, 10.331, 1.234], [8.44, 3.224, 5.784], [5.691, 2.813, 5.216], [6.259, 9.869, 3.675], [9.238, 2.615, 3.204], [2.728, 4.229, 8.626], [3.694, 9.207, 5.838], [10.47, 3.704, 8.356], [8.599, 2.154, 0.889], [3.076, 1.307, 5.27], [3.972, 2.54, 2.741], [4.209, 8.194, 2.59], [2.099, 10.324, 0.455], [8.429, 5.2, 3.181], [8.329, 0.632, 6.71], [8.405, 10.374, 9.374], [3.132, 2.156, 0.092], [9.871, 10.392, 1.458], [4.687, 9.801, 0.508], [6.759, 7.996, 5.767], [3.636, 4.984, 0.797], [0.365, 5.701, 5.22], [9.704, 7.783, 1.779], [6.201, 8.61, 8.292], [0.378, 0.5, 6.165], [4.136, 6.729, 5.721], [8.99, 0.152, 3.912], [3.072, 7.801, 0.16], [3.149, 4.131, 5.532], [9.189, 8.249, 4.46], [7.719, 2.667, 8.756], [5.633, 1.789, 0.342], [3.304, 9.829, 8.456], [6.163, 4.355, 2.4], [0.784, 3.161, 5.709], [1.19, 2.922, 3.104], [6.793, 1.709, 3.12], [1.214, 8.484, 4.82], [8.774, 6.277, 6.18], [0.542, 5.323, 2.376], [6.665, 7.167, 2.863], [9.026, 4.954, 0.581], [5.746, 6.165, 7.667], [0.685, 1.969, 0.781], [5.788, 0.893, 8.572], [2.867, 6.022, 3.545], [1.58, 8.284, 2.282], [0.975, 9.022, 7.476], [2.961, 7.143, 8.356], [2.547, 1.751, 7.739], [5.665, 3.636, 7.676], [7.046, 7.705, 0.544], [0.993, 0.399, 3.342], [6.299, 4.674, 10.464], [6.533, 5.209, 5.012]], "Zr": [[4.246, 0.606, 9.813], [4.991, 1.002, 4.051], [10.56, 7.563, 6.197], [3.158, 7.812, 4.241], [7.568, 7.242, 7.784], [7.576, 9.818, 5.352], [6.669, 1.921, 6.964], [5.996, 8.9, 1.902], [8.755, 8.868, 0.199], [2.652, 5.72, 9.931], [4.573, 7.97, 7.36], [10.498, 9.231, 3.187], [9.864, 10.411, 7.863], [7.327, 3.521, 3.969], [2.361, 10.475, 6.632], [7.3, 5.762, 1.387], [9.837, 4.476, 6.612], [4.974, 4.859, 6.157], [10.548, 1.641, 4.501], [4.863, 3.505, 1.13]]}}, "run_times": ["melt and quench on the learned potential PET-MAD-S 1.6 (with VASP's single points, to correct its pressure), 6 runs (97 to 100 atoms): 5,636 to 7,141 s each on 4 vCPUs (AMD EPYC, Intel Xeon).", "r²SCAN+rVV10 relaxation in VASP, 6 runs (97 to 100 atoms): 301 to 1,081 s each on 16 vCPUs (AMD EPYC).", "r²SCAN response to a field in VASP, 4 runs (99 to 100 atoms): 889 to 1,999 s each on 16 vCPUs (AMD EPYC, Intel Xeon).", "r²SCAN+rVV10 force constants in VASP, 4 runs (99 to 100 atoms): 461 to 961 s each on 16 vCPUs (AMD EPYC, Intel Xeon).", "r²SCAN+rVV10 elastic constants in VASP, 6 runs (97 to 100 atoms): 634 to 1,203 s each on 16 vCPUs (AMD EPYC, Intel Xeon).", "HSE06 levels in VASP, 4 runs (99 to 100 atoms): 193 to 372 s each on 16 vCPUs (AMD EPYC, Intel Xeon).", "r²SCAN optical spectrum in VASP, 4 runs (99 to 100 atoms): 485 to 941 s each on 16 vCPUs (AMD EPYC, Intel Xeon)."]}